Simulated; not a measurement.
{"formula": "Ba2Ag4InGe3", "space_group": "P-4m2", "property": "optical response and colour of a metal", "method": {"name": "r²SCAN", "program": "dft", "known_error": "In our tests on 21 metals, its reflectance near 633 nm missed the measured one by 4 percentage points in the median, but by 19 to 28 in copper, TiN and AuAl₂, and in an earlier test by 38 in VN."}, "notes": ["The spectrum is that of independent particles, without local fields or spin–orbit coupling. The free electrons' damping isn't calculated, but taken as 0.1 eV. The transitions between bands are smeared by 0.1 eV, and their lifetimes, which would smooth peaks and dips, are left out.", "A reflectance is a flat surface's at normal incidence, and the colour is that of its mirror reflection in daylight. They and ε are means over polarisations. The film is free-standing and has that mean ε, and the sunlight is AM1.5G. The sphere is far smaller than the wavelength, and a value for a range is a mean over photon energy. The dip is the lowest clear local minimum from 390 to 750 nm, and its place is only rough.", "r²SCAN puts the filled d bands of Ag too high, so any transitions from them begin too low, in a true metal by some tenths of an eV.", "The lowest plasmon is taken as the first energy at which ε₁ rises through zero with an ε₂ under 2, or under 5 if that zero is sharp. The strongest peak of energy loss can lie far higher. Over 8 eV ε₁ often grazes zero, so the plasmon can be many eV wide, and another zero could have counted. Its energy hasn't been tested against measurement."], "structure": {"cell": {"a": 4.604, "c": 11.288}, "sites": [["Ba", "2g", 0, 0.5, 0.239], ["Ag", "1a", 0, 0, 0], ["Ag", "1b", 0.5, 0.5, 0], ["Ag", "2g", 0, 0.5, 0.6403], ["In", "1c", 0.5, 0.5, 0.5], ["Ge", "1d", 0, 0, 0.5], ["Ge", "2g", 0, 0.5, 0.8753]], "relaxed_in": "r²SCAN", "starting_structure": "a calculated one from the Alexandria database"}, "values": {"unscreened_plasma_energy_of_free_electrons_eV": 4.44, "least_unscreened_plasma_energy_over_polarisations_eV": 3.62, "polarisation_of_plasmon_and_onset": "across c", "lowest_plasmon_eV": 11.26, "interband_onset_eV": null, "reflectance_percent": {"450 nm": 37, "550 nm": 44, "633 nm": 58, "650 nm": 60}, "permittivity_at_633_nm": {"ε1": -6.0, "ε2": 8.8}, "dip_in_reflectance": {"wavelength_nm": 480, "reflectance_percent": 37}, "interband_ε2": {"0.5 eV": 69, "0.75 eV": 36, "1 eV": 26, "1.25 eV": 21, "1.5 eV": 14, "2 eV": 8.2, "3 eV": 9.0, "5 eV": 6.3}, "plasmonic_quality_−ε1/ε2_at_633_nm": 0.69, "colour_CIELAB": {"L*": 74, "a*": 9, "b*": 10, "C*": 14}, "sunlight_absorbed_by_an_opaque_piece_percent": 39, "daylight_through_a_10_nm_film_percent": 48, "width_of_hyperbolic_range_eV": 0.0, "absorption_of_a_small_sphere_in_water_um2_per_um3": {"400 to 700 nm": 27, "700 to 1350 nm": 6.6}, "mean_interband_ε2_from_800_to_2500_nm": 30}, "ground_state": {"method": "r²SCAN", "program": "dft", "energy_above_hull_meV_per_atom": 86, "magnetic_order": "none"}, "notes_on_the_results": {"notes": ["The free electrons' plasma energy is 4.44 eV (4.8 across c and 3.6 along c). The plasmon is given for light polarised across c, where the crystal conducts best. That polarisation's ε₁ first rises through zero at 2.60 eV, but with an ε₂ of 7.9 that is too damped to count as a plasmon. The lowest zero that is sharp, or has little loss, is the plasmon at 11.26 eV.", "Up to 8 eV, the mean ε₂ of the transitions between bands has a local peak of 9.9 at 3.3 eV. For light polarised across c, the ε₂ of the transitions between bands is already over 1 at 0.3 eV, the lowest energy that is looked at, so no onset is given. A clear window, in which it stays under 1 just above the plasmon, is looked for only where the plasmon lies under 5 eV.", "At 633 nm, depending on the polarisation, it reflects 61% across c and 52% along c, a contrast of 9 points.", "Between 0.5 and 5 eV, a small sphere of it in water absorbs with its most prominent peak at 2.20 eV, where its cross-section for each volume is 32 μm² per μm³ and ε is −1.3 + 5.5i for the polarisation that absorbs most. By 5 eV that cross-section has risen further, to 76. The sphere's plasmon needs ε₁ near −3.5 and a small ε₂.", "From 3.22 eV to 4.23 eV, ε₁ is negative for one polarisation and positive for another, and that is the widest of several such stretches. But to count as hyperbolic it has to be larger in size than ε₂ in both, and no such range is 0.05 eV wide. Within that stretch it comes nearest at 3.92 eV, where ε is −2.3 + 6.9i across c and 2.3 + 8.4i along c."]}, "run_times": {"this_property": ["r²SCAN single point with independent-particle optics (10 atoms, 256 k-points, 128-point k-mesh for the optics, 155 bands, k·p interpolation between the k-points): 2.2 min on 4 vCPUs (AMD EPYC)."]}}